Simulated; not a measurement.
{"formula": "BaY4Au5", "space_group": "P4/mmm", "property": "orbital make-up of the electronic states", "method": {"name": "r²SCAN, with Löwdin's projections of the states", "program": "our DFT code", "known_error": "In our tests on 61 crystals, our DFT code and VASP agreed within 0.05 eV on a centre and 1 point on a share nine times in ten, but another choice of orbitals often changes a share by 10 to 60% of itself, and typically moves a centre by 0.1 eV, or by 0.3 for an early metal's d and 0.7 for a metal's p."}, "notes": ["Our DFT code projects the states on free atoms' orbitals, made orthogonal by Löwdin's method, and our own script averages over energy, so counts and shares are approximate.", "A shell's centre is the mean energy of the middle 80% of its filled states, over all its element's atoms, and its marks are the means around their 10% and 90% points. Its count includes its share of the bonds, so a formally empty shell has one too.", "Energies are from the Fermi level, and states are counted down to −12 eV, or −17 for Ba 5p and Y 4d. A shell may have gaps between its marks, so its centre is a mean and needn't be a level. Weight in a distant band can pull a mark far out, and the centre too.", "Densities of states are of both spins, and are converged to about 5%, except beside narrow peaks and in dips. Those at the Fermi level are averaged over about 0.1 eV, so beside a steep edge they take in its tail.", "The rest of the states lies in shells that aren't named, such as most elements' outer s, or in no orbital, as between the atoms. Most metals' empty p shells aren't projected on, so their neighbours' counts and shares take in part of that weight.", "The empty d shell of Ba is projected on for the shares, and not for the counts.", "The d shells of Ba and Y are wide enough to take in part of the neighbours' states, so their weight in the filled states and at the Fermi level can be too high.", "These states are calculated without spin–orbit coupling, which would split Au 5d and Ba 5p."], "structure": {"cell": {"a": 3.638, "c": 18.48}, "sites": [["Ba", "1a", 0, 0, 0], ["Y", "2g", 0, 0, 0.212], ["Y", "2g", 0, 0, 0.4042], ["Au", "1d", 0.5, 0.5, 0.5], ["Au", "2h", 0.5, 0.5, 0.1287], ["Au", "2h", 0.5, 0.5, 0.3082]], "relaxed_in": "r²SCAN", "starting_structure": "a calculated one from the Alexandria database"}, "values": {"filled_shells": {"Ba 5p": {"electrons_per_atom": 6.0, "centre_eV": -14.19, "lower_mark_eV": -14.9, "upper_mark_eV": -13.7}, "Y 4d": {"electrons_per_atom": 2.2, "centre_eV": -2.62, "lower_mark_eV": -5.6, "upper_mark_eV": -0.3}, "Au 5d": {"electrons_per_atom": 9.6, "centre_eV": -4.95, "lower_mark_eV": -5.6, "upper_mark_eV": -4.1}}, "states_at_the_fermi_level_per_eV_per_atom": 0.61, "mean_states_per_eV_per_atom_in_ranges_from_the_fermi_level": {"−1.5 to 0 eV": 0.53, "−0.3 to 0 eV": 0.61, "0 to 0.3 eV": 0.58, "0 to 1.5 eV": 0.79}, "shares_at_the_fermi_level_percent": {"Y 4d": 47, "Ba 5d": 13, "Au 5d": 6, "the rest": 34}, "states_at_the_fermi_level_per_eV_per_atom_of_its_element": {"Ba 5d": 0.8, "Y 4d": 0.71, "Au 5d": 0.075}}, "ground_state": {"method": "r²SCAN", "program": "our DFT code", "energy_above_hull_meV_per_atom": 53, "magnetic_order": "none"}, "notes_on_the_results": {"notes": ["Within 1.5 eV of the Fermi level the density of states, per eV and atom and averaged over about 0.1 eV, is highest (1.16) at +0.85 eV. Within 1.5 eV of the Fermi level it is lowest (0.23) at the lower end of that range."]}, "run_times": {"this_property": ["Our DFT code, r²SCAN single point with density of states, 2 runs (10 atoms, 300 k-points, 1,296-point k-mesh for the density of states): 27 to 33 s each on 16 vCPUs (Intel Xeon).", "Of these, the runs added for the analysis of the shells (methods run: r²SCAN) used 8.8 vCPU-minutes.", "Of these, the runs added for the analysis of the Fermi level (methods run: r²SCAN) used 7.2 vCPU-minutes.", "A calculation may also rest on runs that weren't added for it."]}}